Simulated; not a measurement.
{"material": "amorphous Ni₆₁Si₃₃Ta₆", "nominal_atomic_percent": {"Ni": 61.0, "Si": 33.0, "Ta": 6.0}, "how_its_cells_were_made": "The learned potential PET-MAD-S 1.6 cooled 6 melts of about 100 atoms (starting temperature 1700 to 1900 K) at 18 to 20 K/ps, with its pressure corrected to DFT's, to 45% of their starting temperature, and then to 300 K in a few ps. VASP, in r²SCAN at one k-point, without spin, then relaxed each glass's atoms and volume at 0 K. So fast a quench leaves more disorder than a real glass has, and the composition may really crystallise or unmix.", "cell": "Number 6 of 6. One cell's values scatter about the glass's.", "atoms_in_the_cell": {"Ni": 61, "Si": 33, "Ta": 6}, "structure": {"method": "A learned potential's quench, relaxed in r²SCAN by VASP.", "cubic_cell_side_angstrom": 10.458, "positions_angstrom": {"Ni": [[7.2, 7.8, 8.37], [5.16, 5.99, 4.21], [3.74, 3.88, 4.96], [5.53, 0.73, 0.22], [6.56, 3.39, 7.91], [9.04, 1.62, 8.45], [7.5, 5.55, 7.36], [9.16, 1.01, 2.4], [3.83, 0.6, 7.81], [1.26, 2.93, 4.94], [6.63, 4.84, 9.96], [2.22, 3.36, 7.31], [9.49, 6.97, 1.32], [5.48, 8.98, 1.35], [1.63, 9.18, 1.84], [8.13, 7.35, 3.99], [0.35, 6.6, 4.76], [5.78, 9.32, 6.95], [9.7, 4.42, 5.23], [5.15, 6.97, 7.46], [1.56, 7.42, 6.98], [7.38, 5.05, 4.85], [2.67, 5.69, 0.28], [3.89, 8.11, 2.99], [3.32, 5.78, 6.53], [9.88, 0.05, 6.66], [1.17, 4.71, 3.49], [7.13, 7.11, 0.49], [6.21, 2.74, 1.55], [3.52, 4.74, 2.58], [4.96, 2.72, 9.57], [8.75, 4.06, 8.93], [8.3, 0.51, 0.13], [4.58, 9.31, 9.42], [6.13, 2.9, 5.64], [7.23, 1.67, 3.85], [1.41, 1.24, 8.63], [7.55, 0.88, 6.18], [10.29, 5.64, 7.67], [8.88, 8.6, 10.01], [7.93, 9.07, 2.05], [6.38, 0.85, 8.41], [9.43, 2.83, 0.58], [1.89, 8.4, 4.25], [1.93, 9.93, 6.33], [9.47, 1.93, 4.93], [10.09, 8.56, 3.26], [3.65, 2.53, 1.32], [6.55, 5.19, 2.1], [3.15, 1.57, 5.64], [2.43, 3.36, 9.79], [3.2, 7.26, 8.93], [8.11, 8.83, 5.96], [0.21, 5.1, 10.27], [4.73, 6.53, 1.29], [2.12, 9.69, 9.9], [9.74, 8.19, 7.75], [4.83, 1.65, 3.74], [8.31, 3.63, 2.88], [4.27, 4.86, 8.64], [4.16, 7.97, 5.43]], "Si": [[10.02, 9.61, 1.21], [6.29, 7.37, 2.69], [3.52, 10.02, 4.59], [8.48, 4.88, 0.91], [6.7, 0.53, 2.06], [4.42, 2.82, 7.31], [0.09, 8.68, 5.61], [5.78, 3.78, 3.6], [1.58, 3.97, 1.38], [8.07, 9.92, 7.98], [6.75, 9.35, 10.03], [9.41, 5.6, 3.18], [10.37, 10.12, 9.1], [5.3, 0.82, 5.99], [1.97, 5.38, 8.5], [7.3, 2.48, 9.9], [5.37, 6.84, 9.62], [0.31, 3.14, 8.98], [0.96, 1.54, 6.49], [8.72, 10.28, 4.32], [8.39, 3.16, 6.61], [4.67, 4.41, 0.56], [2.69, 2.46, 3.32], [3.52, 8.8, 7.43], [1.34, 4.94, 5.95], [5.47, 4.96, 6.41], [3.37, 1.15, 9.95], [6.5, 7.26, 5.73], [3.28, 8.1, 0.64], [8.74, 6.37, 9.3], [10.42, 2.82, 2.97], [2.89, 6.26, 4.31], [8.95, 6.62, 6.06]], "Ta": [[1.01, 0.38, 3.82], [0.79, 7.55, 9.73], [3.68, 0.11, 2.03], [1.38, 6.74, 2.18], [1.12, 1.35, 0.98], [6.08, 9.51, 4.18]]}}, "density": {"method": "The volume that VASP's r²SCAN gave after the learned potential's quench.", "known_error": "Against 31 measured amorphous metals it was 3% high on average, and its root-mean-square error in a change was 9%.", "g_per_cm3": 8.12}, "resistivity": {"method": "Calculated by the Kubo–Greenwood formula, in r²SCAN without spin, by our plane-wave PAW DFT code, at 500 eV on a shifted 3×3×3 mesh. The formula's delta function is broadened to a half-width of 0.1 eV at 1/e of its height. The conductivity is averaged over the axes. The structure is VASP's relaxed one, with no thermal motion, so the temperature enters only by the Fermi function. Spin–orbit coupling, localisation beyond the cell, and a real sample's impurities, voids and surfaces are left out.", "known_error": "It narrowly missed our bar on 93 measured amorphous metals with under 40% of Mn, Fe and Co. It was about 10% low on average, and the root-mean-square error of the logarithm was 26% (32% among films), against 53% for one constant. By a split made afterwards, the 71 that are based on transition metals give 21% against 28%, with 83% of clearly different pairs in the right order, where our bar is 85%. All ten that measure over 300 µΩ cm came out at 0.4 to 0.7 of that. Only one of the 93 held nitrogen, and none was a boride or phosphide of an early transition metal.", "at_300_k_microohm_cm": 166.0, "at_other_broadenings_microohm_cm": {"0.05 eV": 181.0, "0.2 eV": 169.0, "0.4 eV": 169.0}, "notes_on_the_results": {"cautions": ["Among the checked alloys that were calculated at 100 to 200 µΩ cm, one constant did as well as this method (22%), so a small difference from another such alloy may not be real."]}}, "density_of_states": {"method": "Our sums over the same levels, in r²SCAN without spin, by our plane-wave PAW DFT code, each broadened by exp(−x²/s²) with s = 0.15 eV, and counting both spins.", "known_error": "It wasn't checked against measurements. A measured Sommerfeld coefficient is larger than the bare one, by the electrons' coupling to vibrations and spins.", "at_the_fermi_level_per_ev_and_atom": 0.47}, "run_times": ["r²SCAN ground state and Kubo–Greenwood sums in our DFT code (100 atoms): 183 s on 16 vCPUs (AMD EPYC)."]}